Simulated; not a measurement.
{"formula": "AgPdRhO4", "space_group": "Imma", "property": "band gap", "method": {"name": "HSE06, without phonons or spin–orbit coupling, but for the values that name the coupling", "program": "dft"}, "notes": ["HSE06's band edges were sought on its k-mesh, at points where the ground state's bands lie at or near their edges, and where its own levels pointed to a narrower gap. So a place that symmetry doesn't fix is usually taken from those bands, and is only rough.", "Coordinates of k are in the reciprocal axes of the conventional cell."], "values": {"band_gap_eV": 1.21, "gap_type": "indirect", "valence_top_at": "near k = (0.04, 0.7, 0)", "conduction_bottom_at": "zone-boundary point k = (0, 0, 1)", "least_direct_gap_eV": 1.26, "least_direct_gap_at": "zone-boundary point k = (0, 0, 1)", "band_gap_with_spin_orbit_eV": 1.2}, "structure": {"cell": {"a": 6.246, "b": 6.291, "c": 8.769}, "sites": [["Ag", "4e", 0, 0.25, 0.6283], ["Pd", "4a", 0, 0, 0], ["Rh", "4c", 0.25, 0.25, 0.25], ["O", "8h", 0, 0.0427, 0.2299], ["O", "8i", 0.2096, 0.25, 0.0187]], "relaxed_in": "r²SCAN", "starting_structure": "a calculated one from the Alexandria database"}, "ground_state": {"method": "r²SCAN", "program": "dft", "energy_above_hull_meV_per_atom": 43, "band_gap_eV": 0.27, "magnetic_order": "none"}, "notes_on_the_results": {"notes": ["At their nearest, the two edges' k-points lie 0.30 Å⁻¹ apart.", "The gap with spin–orbit coupling is HSE06's, less the 0.01 eV that the coupling takes from the gap in r²SCAN on this structure."], "on_the_method": {"known_error": "In our tests on 13 compounds of Ru, Rh or Os without moments, to which it gave under 2.3 eV, HSE06's gap was always wider than the measured one, by 0.35 eV on average."}}, "run_times": {"this_property": ["HSE06 single point with band energies (14 atoms, 108 k-points, bands at 7 k-points): 36 s on 16 vCPUs (AMD EPYC).", "r²SCAN+SOC single point with band energies (14 atoms, 108 k-points, with a search for the band edges over many further k-points): 16 s on 16 vCPUs (AMD EPYC).", "Together these used 14 vCPU-minutes.", "Of these, the runs added for a study of the band edges with spin–orbit coupling (methods run: r²SCAN+SOC) used 4.3 vCPU-minutes.", "A calculation may also rest on runs that weren't added for it."]}}